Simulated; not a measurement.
{"material": "K(110) on Ti-ended Ti₂AlC(0001) (211 MAX structure)", "family": "metal films on conducting carbides and nitrides", "design": {"metal": "K(110)", "substrate": "Ti2AlC(0001):Ti"}, "interface": "K(110) on Ti-ended Ti₂AlC(0001) (211 MAX structure)", "metal_structure": "bcc", "model": "A clean film on a clean face, at 0 K. It is strained to a common cell with at least six of its atoms to a layer, and never to a smaller one or a multiple of that, even where the two lattices match, so it usually meets the face at many different sites. The work of adhesion is the work to part them, or twice the metal's surface energy if that is less. The contact angle follows from it by the Young–Dupré equation.", "method": "r²SCAN+rVV10 with PAW at 450 eV, in the DFT code. The learned potential PET-MAD searched for the face's reconstruction and the film's placing, and DFT relaxed the lowest that it found, with the ceramic's lower half held and the film's outer layers rigid. There is no dipole correction. Each material's crystal and surface energy, and an insulator's band edges, were calculated once beforehand, and aren't among this design's timed runs.", "check_against_measurements": {"summary": "The work of adhesion was compared with published wetting, mostly read at second hand (Samsonov 1980, Xiao 1996, Nicholas 1998, Frage 2002, and others). Nearly all is of liquid drops, whose works were divided by 0.78, the median ratio of the liquids' measured tensions to the calculated surface energies. Only six pairs on these crystals were scored, too few for a verdict. Changes between Ag, Cu, Co and Ni on TiN were 0.89 J/m² off, against 1.68 for predicting none. The one change of substrate was 2.7 J/m² off, against a single doubtful angle for Co on ZrN, so the least change is supported only for a change of metal. On TiN and TiC, Ag, Cu, Co and Sn came out 0.5 to 1.2 J/m² too high. Pairs that reacted in the laboratory or were disputed were left out, though some are allowed here, such as Co on TiC. The angle was not scored, and the height is unchecked. Those six are all on the rock salt structure. Two that were found later, Cu on Mo₂C and Ag on Ti₂SnC, were missed by 0.1 and 0.2 J/m². The second was calculated to wet fully, so its value is just twice silver's surface energy. The other structures are unchecked, as are films of Sb, Bi and compounds.", "properties": {"work of adhesion": {"bar": "missed, with an error in a change of 1.30 J/m² where at most 0.45 was allowed, on 4 independent changes where 8 were needed", "least_change_taken_as_resolved": "1.5 J/m²"}}}, "warnings": ["This face's ending names its highest atoms, or an ionic crystal's highest cation, which needn't make up its whole outer plane."], "work_of_adhesion_J_per_m2": 0.26, "work_to_part_J_per_m2": 1.06, "work_to_part_before_sides_relax_J_per_m2": 1.07, "work_to_part_by_PET_MAD_J_per_m2": 0.73, "given_back_as_sides_relax_J_per_m2": {"film": 0.01, "ceramic": 0.0}, "contact_angle_degrees": 0, "metal_surface_energy_J_per_m2": 0.13, "ceramic_surface_energy_mean_of_both_faces_J_per_m2": 2.33, "first_layer_above_highest_ceramic_atom_angstrom": 3.35, "first_layer_to_nearest_ceramic_atom": {"K–Al": {"least_angstrom": 7.91, "mean_angstrom": 8.0, "film_atoms": 6, "film_atoms_near_the_least": 6, "near_means_within_angstrom": 0.35}, "K–Ti": {"least_angstrom": 3.4, "mean_angstrom": 3.58, "film_atoms": 6, "film_atoms_near_the_least": 6, "near_means_within_angstrom": 0.35}, "K–C": {"least_angstrom": 4.47, "mean_angstrom": 4.63, "film_atoms": 6, "film_atoms_near_the_least": 6, "near_means_within_angstrom": 0.35}}, "in_the_top_angstrom_of_a_cell_of_the_bare_face": "1 Ti", "area_angstrom2": 120.8, "film_principal_strains": [0.0168, -0.0037], "angle_as_laid_between_film_shortest_in_plane_bond_and_face_shortest_repeat_degrees": 0.0, "k_mesh": [3, 2, 1], "crystals": ["Ti₂AlC is indexed in P63/mmc, with a = 3.049 Å, c = 13.687 Å, as DFT relaxed it. It started from the Materials Project's entry mp-12990, which PET-MAD relaxed first."], "structure_relaxed_by_PET_MAD": {"cell_angstrom": [[-4.574, -7.923, 0.0], [13.722, -2.641, 0.0], [0.0, 0.0, 37.126]], "elements": ["Al", "Al", "Al", "Al", "Al", "Al", "Al", "Al", "Al", "Al", "Al", "Al", "Al", "Al", "Al", "Ti", "Ti", "Ti", "Ti", "Ti", "Ti", "Ti", "Ti", "Ti", "Ti", "Ti", "Ti", "Ti", "Ti", "Ti", "C", "C", "C", "C", "C", "C", "C", "C", "C", "C", "C", "C", "C", "C", "C", "Ti", "Ti", "Ti", "Ti", "Ti", "Ti", "Ti", "Ti", "Ti", "Ti", "Ti", "Ti", "Ti", "Ti", "Ti", "Al", "Al", "Al", "Al", "Al", "Al", "Al", "Al", "Al", "Al", "Al", "Al", "Al", "Al", "Al", "Ti", "Ti", "Ti", "Ti", "Ti", "Ti", "Ti", "Ti", "Ti", "Ti", "Ti", "Ti", "Ti", "Ti", "Ti", "C", "C", "C", "C", "C", "C", "C", "C", "C", "C", "C", "C", "C", "C", "C", "Ti", "Ti", "Ti", "Ti", "Ti", "Ti", "Ti", "Ti", "Ti", "Ti", "Ti", "Ti", "Ti", "Ti", "Ti", "K", "K", "K", "K", "K", "K", "K", "K", "K", "K", "K", "K", "K", "K", "K", "K", "K", "K", "K", "K", "K", "K", "K", "K"], "positions_angstrom": [[4.574, -6.162, 5.5], [1.524, -6.162, 5.5], [-1.525, -6.162, 5.5], [9.148, -8.803, 5.5], [6.098, -3.521, 5.5], [3.049, -3.521, 5.5], [-0.0, -3.521, 5.5], [10.673, -6.162, 5.5], [7.623, -6.162, 5.5], [3.049, -8.803, 5.5], [4.574, -0.88, 5.5], [1.524, -0.88, 5.5], [12.197, -3.521, 5.5], [9.148, -3.521, 5.5], [6.098, -8.803, 5.5], [6.098, -7.042, 7.73], [3.049, -7.042, 7.73], [-0.001, -7.042, 7.73], [-3.05, -7.042, 7.73], [7.623, -4.402, 7.73], [4.574, -4.402, 7.73], [1.524, -4.402, 7.73], [-1.525, -4.402, 7.73], [9.148, -7.042, 7.73], [9.148, -1.761, 7.73], [6.098, -1.761, 7.73], [3.049, -1.761, 7.73], [-0.001, -1.761, 7.73], [10.672, -4.402, 7.73], [7.623, -9.683, 7.73], [7.623, -7.923, 8.892], [4.574, -7.923, 8.892], [1.524, -7.923, 8.892], [-1.525, -7.923, 8.892], [9.148, -5.282, 8.892], [6.098, -5.282, 8.892], [3.049, -5.282, 8.892], [-0.0, -5.282, 8.892], [10.673, -7.923, 8.892], [10.673, -2.641, 8.892], [7.623, -2.641, 8.892], [4.574, -2.641, 8.892], [1.524, -2.641, 8.892], [12.197, -5.282, 8.892], [13.722, -2.641, 8.892], [4.574, -6.162, 10.03], [1.525, -6.162, 10.03], [-1.525, -6.162, 10.03], [9.148, -8.803, 10.03], [6.099, -3.521, 10.03], [3.049, -3.521, 10.03], [0.0, -3.521, 10.03], [10.673, -6.162, 10.03], [7.624, -6.162, 10.03], [3.049, -8.803, 10.03], [4.574, -0.88, 10.03], [1.525, -0.88, 10.03], [12.198, -3.521, 10.03], [9.148, -3.521, 10.03], [6.099, -8.803, 10.03], [6.097, -7.039, 12.305], [3.051, -7.043, 12.303], [-0.008, -7.043, 12.306], [-3.052, -7.042, 12.312], [7.616, -4.4, 12.308], [4.574, -4.396, 12.309], [1.526, -4.396, 12.304], [-1.523, -4.406, 12.308], [9.144, -7.046, 12.307], [9.147, -1.758, 12.305], [6.097, -1.764, 12.309], [3.045, -1.758, 12.309], [0.006, -1.76, 12.306], [10.67, -4.402, 12.3], [7.626, -9.677, 12.305], [4.58, -6.164, 14.583], [1.52, -6.164, 14.571], [-1.529, -6.168, 14.6], [9.148, -8.805, 14.598], [6.098, -3.526, 14.602], [3.049, -3.513, 14.594], [0.012, -3.529, 14.59], [10.676, -6.176, 14.576], [7.612, -6.172, 14.589], [3.058, -8.815, 14.585], [-0.008, -8.813, 14.588], [1.526, -0.886, 14.602], [12.204, -3.524, 14.57], [9.14, -3.522, 14.578], [6.102, -8.797, 14.587], [7.621, -7.926, 15.723], [4.586, -7.934, 15.71], [1.521, -7.936, 15.688], [-1.529, -7.929, 15.725], [9.133, -5.296, 15.688], [6.098, -5.287, 15.722], [3.047, -5.276, 15.69], [-0.002, -5.286, 15.714], [10.676, -7.927, 15.722], [10.67, -2.627, 15.685], [7.628, -2.649, 15.723], [4.575, -2.645, 15.726], [1.527, -2.644, 15.729], [12.215, -5.299, 15.689], [9.147, -10.57, 15.712], [6.091, -7.044, 16.917], [3.044, -7.041, 16.842], [0.012, -7.051, 16.883], [-3.063, -7.046, 16.92], [7.631, -4.412, 16.911], [4.559, -4.414, 16.904], [1.523, -4.416, 16.904], [-1.523, -4.398, 16.922], [9.151, -7.035, 16.896], [9.154, -1.769, 16.927], [6.108, -1.756, 16.903], [3.054, -1.759, 16.925], [-0.015, -1.767, 16.903], [10.674, -4.403, 16.807], [7.614, -9.702, 16.896], [5.91, -3.506, 20.179], [1.378, -2.757, 20.22], [10.595, -4.5, 20.099], [3.464, -7.533, 20.216], [-1.199, -6.632, 20.25], [7.94, -8.186, 20.188], [6.934, -5.924, 24.112], [2.364, -5.152, 24.112], [-2.222, -4.214, 24.17], [9.238, -1.989, 24.138], [4.66, -1.19, 24.139], [0.076, -0.264, 24.093], [5.745, -3.586, 27.877], [1.171, -2.706, 27.877], [10.319, -4.466, 27.877], [3.458, -7.547, 27.877], [-1.116, -6.667, 27.877], [8.032, -8.428, 27.877], [6.888, -6.007, 31.626], [2.314, -5.126, 31.626], [-2.26, -4.246, 31.626], [9.176, -2.046, 31.626], [4.601, -1.165, 31.626], [0.027, -0.285, 31.626]]}, "structure_relaxed_by_DFT": {"cell_angstrom": [[-4.574, -7.923, 0.0], [13.722, -2.641, 0.0], [0.0, 0.0, 37.126]], "elements": ["Al", "Al", "Al", "Al", "Al", "Al", "Al", "Al", "Al", "Al", "Al", "Al", "Al", "Al", "Al", "Ti", "Ti", "Ti", "Ti", "Ti", "Ti", "Ti", "Ti", "Ti", "Ti", "Ti", "Ti", "Ti", "Ti", "Ti", "C", "C", "C", "C", "C", "C", "C", "C", "C", "C", "C", "C", "C", "C", "C", "Ti", "Ti", "Ti", "Ti", "Ti", "Ti", "Ti", "Ti", "Ti", "Ti", "Ti", "Ti", "Ti", "Ti", "Ti", "Al", "Al", "Al", "Al", "Al", "Al", "Al", "Al", "Al", "Al", "Al", "Al", "Al", "Al", "Al", "Ti", "Ti", "Ti", "Ti", "Ti", "Ti", "Ti", "Ti", "Ti", "Ti", "Ti", "Ti", "Ti", "Ti", "Ti", "C", "C", "C", "C", "C", "C", "C", "C", "C", "C", "C", "C", "C", "C", "C", "Ti", "Ti", "Ti", "Ti", "Ti", "Ti", "Ti", "Ti", "Ti", "Ti", "Ti", "Ti", "Ti", "Ti", "Ti", "K", "K", "K", "K", "K", "K", "K", "K", "K", "K", "K", "K", "K", "K", "K", "K", "K", "K", "K", "K", "K", "K", "K", "K"], "positions_angstrom": [[4.574, -6.162, 5.5], [1.524, -6.162, 5.5], [-1.525, -6.162, 5.5], [9.148, -8.803, 5.5], [6.098, -3.521, 5.5], [3.049, -3.521, 5.5], [-0.0, -3.521, 5.5], [10.673, -6.162, 5.5], [7.623, -6.162, 5.5], [3.049, -8.803, 5.5], [4.574, -0.88, 5.5], [1.524, -0.88, 5.5], [12.197, -3.521, 5.5], [9.148, -3.521, 5.5], [6.098, -8.803, 5.5], [6.098, -7.042, 7.73], [3.049, -7.042, 7.73], [-0.001, -7.042, 7.73], [-3.05, -7.042, 7.73], [7.623, -4.402, 7.73], [4.574, -4.402, 7.73], [1.524, -4.402, 7.73], [-1.525, -4.402, 7.73], [9.148, -7.042, 7.73], [9.148, -1.761, 7.73], [6.098, -1.761, 7.73], [3.049, -1.761, 7.73], [-0.001, -1.761, 7.73], [10.672, -4.402, 7.73], [7.623, -9.683, 7.73], [7.623, -7.923, 8.892], [4.574, -7.923, 8.892], [1.524, -7.923, 8.892], [-1.525, -7.923, 8.892], [9.148, -5.282, 8.892], [6.098, -5.282, 8.892], [3.049, -5.282, 8.892], [-0.0, -5.282, 8.892], [10.673, -7.923, 8.892], [10.673, -2.641, 8.892], [7.623, -2.641, 8.892], [4.574, -2.641, 8.892], [1.524, -2.641, 8.892], [12.197, -5.282, 8.892], [13.722, -2.641, 8.892], [4.574, -6.162, 10.03], [1.525, -6.162, 10.03], [-1.525, -6.162, 10.03], [9.148, -8.803, 10.03], [6.099, -3.521, 10.03], [3.049, -3.521, 10.03], [0.0, -3.521, 10.03], [10.673, -6.162, 10.03], [7.624, -6.162, 10.03], [3.049, -8.803, 10.03], [4.574, -0.88, 10.03], [1.525, -0.88, 10.03], [12.198, -3.521, 10.03], [9.148, -3.521, 10.03], [6.099, -8.803, 10.03], [6.1, -7.042, 12.31], [3.052, -7.044, 12.31], [-0.002, -7.044, 12.31], [-3.049, -7.042, 12.313], [7.622, -4.402, 12.311], [4.576, -4.4, 12.312], [1.528, -4.4, 12.309], [-1.521, -4.404, 12.31], [9.148, -7.044, 12.311], [9.152, -1.76, 12.309], [6.101, -1.763, 12.312], [3.049, -1.76, 12.31], [0.004, -1.761, 12.31], [10.673, -4.403, 12.309], [7.627, -9.681, 12.31], [4.58, -6.163, 14.577], [1.524, -6.16, 14.57], [-1.525, -6.161, 14.582], [9.15, -8.802, 14.582], [6.101, -3.522, 14.584], [3.05, -3.518, 14.58], [0.003, -3.522, 14.58], [10.676, -6.168, 14.574], [7.622, -6.164, 14.583], [3.054, -8.808, 14.577], [-0.001, -8.806, 14.578], [1.527, -0.882, 14.583], [12.202, -3.52, 14.57], [9.145, -3.518, 14.574], [6.1, -8.8, 14.581], [7.625, -7.922, 15.754], [4.578, -7.925, 15.75], [1.525, -7.925, 15.736], [-1.525, -7.922, 15.751], [9.148, -5.282, 15.738], [6.1, -5.282, 15.756], [3.049, -5.28, 15.741], [-0.0, -5.281, 15.748], [10.676, -7.923, 15.756], [10.672, -2.639, 15.739], [7.626, -2.641, 15.755], [4.576, -2.641, 15.753], [1.526, -2.641, 15.754], [12.201, -5.284, 15.74], [9.15, -10.564, 15.751], [6.097, -7.042, 16.873], [3.045, -7.04, 16.837], [0.01, -7.043, 16.851], [-3.049, -7.043, 16.87], [7.632, -4.403, 16.866], [4.568, -4.404, 16.861], [1.526, -4.409, 16.864], [-1.521, -4.397, 16.873], [9.156, -7.036, 16.862], [9.152, -1.763, 16.874], [6.104, -1.755, 16.864], [3.053, -1.76, 16.868], [-0.007, -1.76, 16.86], [10.676, -4.401, 16.832], [7.62, -9.691, 16.854], [5.86, -3.593, 20.228], [1.29, -2.737, 20.219], [10.435, -4.48, 20.219], [3.472, -7.529, 20.222], [-1.134, -6.632, 20.226], [8.027, -8.368, 20.223], [6.934, -5.973, 24.183], [2.343, -5.124, 24.189], [-2.217, -4.22, 24.187], [9.229, -2.015, 24.174], [4.642, -1.164, 24.156], [0.079, -0.261, 24.154], [5.748, -3.584, 27.928], [1.174, -2.704, 27.928], [10.322, -4.465, 27.928], [3.461, -7.546, 27.928], [-1.113, -6.665, 27.928], [8.035, -8.426, 27.928], [6.892, -6.005, 31.677], [2.318, -5.125, 31.677], [-2.256, -4.244, 31.677], [9.179, -2.044, 31.677], [4.605, -1.164, 31.677], [0.031, -0.283, 31.677]]}, "work_of_adhesion_is_capped": "The calculated work to part is larger than the metal's own work of cohesion, so the work of adhesion is the latter. The work to part is the interface's, and a margin of under about 0.1 J/m² doesn't settle which would break first.", "run_times": ["search of a film's placings with PET-MAD (144 atoms): 111 s on 16 vCPUs (AMD EPYC).", "r²SCAN+rVV10 relaxation of a slab, 5 runs (24 to 144 atoms): 48 to 519 s each on 16 vCPUs (AMD EPYC, Intel Xeon)."]}